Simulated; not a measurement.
{"formula": "KCdMnCl5", "space_group": "C2/c", "property": "relaxed structure and formation energy", "method": {"name": "r²SCAN+U+rVV10 (U = 1.7 eV on Mn)", "program": "dft", "known_error": "On oxides and halides with a U in our tests, it missed measured formation enthalpies by 0.03 eV per atom and volumes by 2% on average. Its competing phases and elements may have used any of our builds. Put on one zero, their energies agreed within 0.13 meV per atom in nine of ten, but about one magnetic run in fifty ended in another state."}, "notes": ["A learned potential took the relaxation's first steps, and DFT finished it. No distortion of lower symmetry was looked for, except any that an order of spins or orbitals brings, so the crystal may be unstable against one.", "The hull is built from a list of measured and predicted phases of these elements, in the same method. Most of those were relaxed by a learned potential and then loosely by DFT, which in a few left the potential's cell as it was.", "The energies of the metals with a U, and of O₂, F₂ and Cl₂, each have a shift that is fitted to measured formation enthalpies.", "A label such as Cl1 counts that element's sites, in the structure's order.", "The formation energy is relative to bcc K, hcp Cd, Mn's fitted energy and Cl₂'s fitted energy.", "Our list of phases has no other structure of this formula, so none was compared.", "Its gap is called direct or indirect in the zone of the magnetic cell, which is twice as large as the crystal's primitive cell and folds its bands.", "In our tests on five chlorides and bromides, the gap in r²SCAN with a U was up to 1.5 eV too narrow.", "r²SCAN+U+rVV10 can choose the wrong magnetic order, or give one to a crystal that really has none."], "values": {"formation_energy_eV_per_atom": -1.656, "energy_above_hull_meV_per_atom": 51, "band_gap_eV": 3.82, "gap_is_direct": true, "least_direct_gap_eV": 3.82, "density_g_per_cm3": 2.92, "volume_Å3_per_atom": 27.27, "magnetic_order": "antiferromagnetic", "kind_of_order_is_decided_in_this_method": true, "net_moment_μB_per_formula_unit": 0.0, "dimensions_of_bonding": 3, "is_polar": false, "nearest_neighbours_Å": {"Mn–Cl": 2.36, "Cd–Cl": 2.52, "K–Cl": 3.07}, "neighbours": {"K": "9 Cl at 3.07 to 3.79 Å", "Cd": "6 Cl (2 at 2.52, 2 at 2.67 and 2 at 2.71 Å) [CdCl₆ octahedron, angles 82 to 98°]", "Mn": "4 Cl (2 at 2.36 and 2 at 2.38 Å) [MnCl₄ tetrahedron, angles 102 to 117°]", "Cl1": "2 Cd at 2.52 Å (133° apart) and 1 K at 3.10 Å", "Cl2": "1 Mn at 2.36 Å, 1 Cd at 2.67 Å (Mn–Cl–Cd 122°) and 2 K at 3.07 and 3.57 Å", "Cl3": "1 Mn at 2.38 Å, 1 Cd at 2.71 Å (Mn–Cl–Cd 130°) and 2 K at 3.22 and 3.79 Å"}, "shortest_distances_of_other_pairs_Å": {"K–Mn": 3.95}, "lowest_mixture_of_other_formulas": [{"formula": "KCdCl3", "space_group": "Pnma", "share_of_atoms": 0.625, "formation_energy_eV_per_atom": -1.751, "structure_is_from": "the Materials Project"}, {"formula": "MnCl2", "space_group": "R-3m", "share_of_atoms": 0.375, "formation_energy_eV_per_atom": -1.635, "structure_is_from": "the Materials Project"}], "energy_above_that_mixture_meV_per_atom": 51}, "structure": {"cell": {"a": 8.599, "b": 11.783, "c": 9.247, "beta": 111.35}, "sites": [["K", "4e", 0, 0.3483, 0.25], ["Cd", "4a", 0, 0, 0], ["Mn", "4e", 0, 0.6834, 0.25], ["Cl", "4e", 0, 0.0853, 0.25], ["Cl", "8f", 0.1243, 0.2024, 0.6126], ["Cl", "8f", 0.1824, 0.4336, 0.9498]], "relaxed_in": "r²SCAN+U+rVV10 (U = 1.7 eV on Mn)", "before_relaxation": {"source": "a calculated one from the Alexandria database", "space_group": "C2/c", "cell": {"a": 8.851, "b": 12.005, "c": 9.51, "beta": 112.46}, "sites": [["K", "4e", 0, 0.3432, 0.25], ["Cd", "4a", 0, 0, 0], ["Mn", "4e", 0, 0.6848, 0.25], ["Cl", "4e", 0, 0.0811, 0.25], ["Cl", "8f", 0.1158, 0.2043, 0.6126], ["Cl", "8f", 0.1817, 0.4353, 0.9351]]}}, "notes_on_the_results": {"notes": ["The lowest orders that were compared lie within 1 meV per magnetic atom of each other, so in this method the crystal would order only below about 10 K, if at all, unless other pairs of spins couple more strongly.", "Through its 6 Cl, Cd shares corners with 2 Cd (Cd–Cl–Cd 133°) and 4 Mn. Through its 4 Cl, Mn shares corners with 4 Cd. That count leaves out K.", "Occupations of the d shells' natural orbitals, out of 1 for each spin, with U = 1.7 eV on Mn: Mn, majority 1.00 × 3, 0.99 × 2 and minority 0.08, 0.07, 0.06, 0.04, 0.03."]}, "run_times": {"relaxation_and_ground_state": ["The learned potential PET-OMat, first guess at the structure, which DFT may not use (16 atoms): 8 s on 4 vCPUs (AMD EPYC).", "r²SCAN+U+rVV10 single point, 18 runs (spin-polarised): from 6 s (16 atoms, 24 k-points, light settings) to 52 s (32 atoms, 48 k-points) on 16 vCPUs, summing to 4.7 min.", "r²SCAN+U+rVV10 relaxation (16 atoms, 3×3×3 k-mesh, spin-polarised, 5 steps): 26 s on 16 vCPUs (Intel Xeon).", "r²SCAN+U+rVV10 single point with band energies, 2 runs (32 atoms, 48 k-points, spin-polarised): 48 s (bands at 5 k-points) and 86 s (bands at 55 k-points) on 16 vCPUs (Intel Xeon).", "Together these used 2.0 vCPU-hours."]}}